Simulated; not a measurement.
{"formula": "Sr2Zr7O16", "space_group": "R-3", "property": "a calculation that gave no result", "of": {"calculation": "a search for hops in a learned potential", "settings": {"ion": "O", "by": "interstitial"}}, "method": {"name": "a search for hops in a learned potential, for the crystal as relaxed in r²SCAN", "program": "UPET 0.3.1, and the DFT code"}, "notes": ["The remaining notes are on the crystal's structure and ground state.", "The gap in r²SCAN is typically 20 to 30% too narrow, by our tests."], "structure": {"cell": {"a": 6.417, "c": 26.833}, "sites": [["Sr", "6c", 0, 0, 0.3335], ["Zr", "3a", 0, 0, 0], ["Zr", "18f", 0.0015, 0.3715, 0.885], ["O", "6c", 0, 0, 0.2367], ["O", "6c", 0, 0, 0.4283], ["O", "18f", 0.0057, 0.2802, 0.9577], ["O", "18f", 0.0135, 0.2898, 0.1367]], "relaxed_in": "r²SCAN", "starting_structure": "a calculated one from the Materials Project"}, "ground_state": {"method": "r²SCAN", "program": "dft", "energy_above_hull_meV_per_atom": 0, "magnetic_order": "none"}, "notes_on_the_results": {"notes": ["No barrier is given for interstitial O, since the search in the learned potential failed to reach the saddle of a hop that may decide the barrier, and a second search, in PET-OMat, gave no sound path either. So DFT had no sound path to calculate. The search ran in the learned potential PET-MAD, in a supercell of 100 atoms that repeats every 11.6 Å, with the crystal's lattice held. The interstitial and its saddles were then relaxed again in a cell of 200 atoms (12.8 Å), whose energies are given. The potential has no notion of charge. The interstitial can rest in several forms. Form A is at (0.67, 0.33, 0.25), with 4 Zr at 2.14 to 2.28 Å and 6 O at 2.46 Å. Form B, which is 0.27 eV higher, is at (0.33, 0.67, 0.17), with 6 Zr at 2.35 Å and 8 O at 2.30 to 2.51 Å. Form C, which is 1.19 eV higher, is at (0.25, 0.12, 0.06), with 2 Zr at 2.15 Å and 1 O at 1.46 Å. Form D, which is 1.26 eV higher, is at (0.55, 0.09, 0.28), with 2 Zr at 2.14 to 2.17 Å and 1 O at 1.46 Å. Energies are counted from the interstitial's lowest form. The interstitial's lowest hops are one from form A to form B, in which 2 atoms move together, by 2.39 and 2.24 Å, with its saddle at 1.23 eV; one from form B to form C, in which 2 atoms move, but not in step, by 2.39 and 2.39 Å, at 1.79 eV in the smaller cell; one from form B to form D, in which 2 atoms move, but not in step, by 2.39 and 2.36 Å, at 1.79 eV in the smaller cell; one from form B to form C, in which 2 atoms move, but not in step, by 3.16 and 2.39 Å, at 1.79 eV in the smaller cell; one from form C to form D, in which 2 atoms move together, by 1.01 and 0.98 Å, at 1.83 eV (1.18 in the smaller cell). A saddle that is given only for the smaller cell couldn't be followed into the larger. Of 77 candidate hops, 16 were followed to a saddle. The search dropped 2 of the 77 beforehand, for lying over about 5 eV halfway or for sliding to another resting place. As the potential relaxes them, without DFT, the hops that it followed to a saddle cross the crystal in the ab plane at 1.23 eV, which is at best an upper limit. That figure doesn't count as a value. Halfway along, and roughly relaxed by the potential in the smaller cell, 3 hops whose saddles weren't reached lie at 0.71 eV, 0.72 eV and 1.23 eV. The search broke down there, so that is no result. Their bands had their highest images at 6.44 eV, 1.91 eV and 5.00 eV when given up, which is no result either. The search was then repeated with PET-OMat as the potential. As the potential relaxes them, without DFT, the hops that it followed to a saddle cross the crystal in the ab plane at 1.09 eV, which is at best an upper limit. That figure doesn't count as a value. Halfway along, and roughly relaxed by the potential in the smaller cell, 3 hops whose saddles weren't reached lie at 0.13 eV (though its saddle is probably over 0.41), 0.49 eV and 1.17 eV. The search broke down there, so that is no result. Their bands had their highest images at 28.18 eV, 1.05 eV and 10.08 eV when given up, which is no result either. Every barrier, place, length and energy here, but the perfect crystal's, comes from structures that the learned potential relaxed and DFT didn't. Fixed settings of the search for hops, unless a run says otherwise: BFGS relaxes the defect's forms to 0.015 eV/Å or for 150 steps, whichever comes first. Each hop is first relaxed halfway along, in up to 5 of the roomiest ways past the atoms in between. Only hops that may bear on a barrier, and a few more, get a band, by one of those ways. Another way gets one only if its middle lies below that band's top, so a lower way can be missed. A band starts with 5 to 9 images between its ends, and has springs of 1 eV/Å² and the improved tangent. FIRE moves it to 0.3 eV/Å or for 25 steps, and then, with its top image climbing and looser limits for the others, to 0.04 eV/Å or for 80 steps. A band that passes a resting place is split there. A top image that hasn't settled is then moved on its own, by BFGS. A hop is given up if its ends relax to other places, if over 0.12 eV/Å is left on its top image, or if an atom jumps over 2.2 Å between images. In a larger cell BFGS relaxes each form and saddle to 0.01 eV/Å or for 110 steps, with a saddle kept from moving along its unstable mode, or along its band if none is found. It counts as lost there if its fastest atom's distance to one of its 4 nearest neighbours changes by over 0.3 Å. Any band still running 120 minutes into the search is stopped, and so is any relaxation at 180 minutes. Fixed settings of the denser bands in PET-MAD: up to 12 hops that still have no saddle, and may decide the easiest path or the barrier that was asked for, get such bands from two starts, and keep the lower. Those have 7 to 35 images between their ends, whatever number the run has set, and springs of 5 eV/Å². FIRE moves them whole for up to 250 steps, and only then do their top images climb, by BFGS. They are given up 220 minutes into the search, and in this potential the search's other two limits on time are 180 minutes longer than usual. Within one search, any second potential only recalculates the energies, with no atom moved, and its figures aren't given here."]}, "run_times": {"this_calculation": ["The learned potential PET-MAD, relaxations and nudged elastic bands for an interstitial's hops, then single points of the smaller cell in PET-OMat (101 atoms, at least 16 paths, minima and saddles relaxed again with 201 atoms): 5.1 h on 16 vCPUs (Intel Xeon).", "The learned potential PET-OMat, relaxations and nudged elastic bands for an interstitial's hops, then single points of the smaller cell in PET-MAD (101 atoms, at least 30 paths, minima and saddles relaxed again with 201 atoms): 5.1 h on 16 vCPUs (AMD EPYC).", "Together these used 163 vCPU-hours."]}}